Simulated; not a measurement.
{"formula": "Sc2TeO6", "space_group": "P321", "property": "dielectric response", "method": {"name": "r²SCAN perturbation theory, at 0 K", "program": "dft", "known_error": "In our tests against measurements, in r²SCAN, electronic permittivities under 5, in transition metals' compounds, were typically 10% off (4 crystals), and static ones under 20 were 4% off (85, mostly measured at room temperature)."}, "notes": ["The indices and the reflectance, at normal incidence, hold well below the gap and above the vibrations, and the polarisability is by Clausius and Mossotti's relation. A single permittivity is a mean over directions, and the single index and the reflectance follow from the mean electronic permittivity. The principal indices are listed lowest first, and the birefringence is their spread.", "Tensors have x along a and y in the plane of a and b, and a Born tensor is that of the atom at its site's listed position, with a row for each direction of the field. An element's sites are numbered in the structure's order.", "The listed frequencies are harmonic, at Γ and transverse, with each degenerate set given once. Stability away from Γ wasn't calculated.", "The static permittivity is for a cell that keeps its shape, so it leaves out any part from a piezoelectric strain.", "The values leave out spin–orbit coupling.", "The remaining notes are on the crystal's structure and ground state.", "The gap in r²SCAN is typically 20 to 30% too narrow, by our tests."], "values": {"static_permittivity": 14.6, "electronic_permittivity": 4.06, "ionic_permittivity": 10.5, "refractive_index": 2.02, "principal_refractive_indices": [1.977, 2.034, 2.034], "birefringence": 0.056, "reflectance_below_the_gap": 0.113, "electronic_polarisability_Å3_per_formula_unit": 12.9, "static_permittivity_tensor": [[14.7, 0, 0], [0, 14.7, 0], [0, 0, 14.3]], "electronic_permittivity_tensor": [[4.14, 0, 0], [0, 4.14, 0], [0, 0, 3.91]], "born_charges_e": [{"site": "Sc1", "mean": 4.14, "tensor": [[3.96, 0, 0], [0, 4.06, -0.05], [0, 0.35, 4.4]]}, {"site": "Sc2", "mean": 3.93, "tensor": [[4.09, 0, 0], [0, 4.08, -0.01], [0, 0.54, 3.63]]}, {"site": "Te1", "mean": 5.27, "tensor": [[5.42, 0, 0], [0, 5.42, 0], [0, 0, 4.97]]}, {"site": "Te2", "mean": 5.31, "tensor": [[5.57, -0.27, 0], [0.27, 5.57, 0], [0, 0, 4.79]]}, {"site": "O1", "mean": -2.23, "tensor": [[-2.16, 0.07, -0.73], [0, -2.35, -0.5], [-0.69, -0.45, -2.2]]}, {"site": "O2", "mean": -2.24, "tensor": [[-2.28, -0.12, -0.19], [-0.18, -2.25, -0.93], [-0.13, -0.95, -2.18]]}, {"site": "O3", "mean": -2.21, "tensor": [[-2.16, 0.22, 0.71], [0.04, -2.42, 0.37], [0.72, 0.43, -2.06]]}], "infrared_active_frequencies_cm-1": [116, 123, 142, 165, 180, 180, 201, 223, 230, 246, 254, 265, 289, 299, 313, 318, 322, 331, 336, 343, 373, 383, 417, 426, 426, 444, 456, 480, 514, 532, 559, 587, 614, 616, 645, 653, 668, 720, 733, 739], "permittivity_that_each_adds": [0.0, 0.02, 0.2, 0.02, 0.0, 0.66, 0.51, 0.6, 0.52, 0.17, 0.18, 0.41, 0.88, 0.52, 0.02, 0.03, 1.29, 0.01, 0.03, 0.22, 0.34, 0.53, 0.31, 1.5, 0.2, 0.07, 0.1, 0.19, 0.03, 0.18, 0.16, 0.07, 0.18, 0.0, 0.18, 0.14, 0.03, 0.01, 0.05, 0.01], "other_optical_frequencies_cm-1": [132, 184, 279, 313, 359, 408, 423, 507, 583, 627, 726, 780], "highest_polar_longitudinal_frequency_cm-1": 795}, "structure": {"cell": {"a": 8.762, "c": 4.81}, "sites": [["Sc", "3e", 0.3708, 0, 0], ["Sc", "3f", 0.7064, 0, 0.5], ["Te", "1a", 0, 0, 0], ["Te", "2d", "1/3", "2/3", 0.4972], ["O", "6g", 0.0904, 0.2098, 0.2192], ["O", "6g", 0.1244, 0.5806, 0.2735], ["O", "6g", 0.2226, 0.4562, 0.7206]], "relaxed_in": "r²SCAN", "starting_structure": "a calculated one from the Materials Project"}, "ground_state": {"method": "r²SCAN", "program": "dft", "energy_above_hull_meV_per_atom": 0, "magnetic_order": "none"}, "notes_on_the_results": {"notes": ["Of the 10.5 that the ions add to the mean permittivity, 1.50 comes from the vibration at 426 cm⁻¹ (kinetic energy 86% O and 10% Te), 1.29 from that at 322 cm⁻¹ (49% O and 48% Sc) and 0.88 from that at 289 cm⁻¹ (53% O and 39% Sc). The lowest vibration that adds 0.1 or more is at 142 cm⁻¹ (52% Te, 29% Sc and 19% O), and adds 0.20. The polar vibrations' mean frequency, weighted by what each adds and taken over inverse squares, is 285 cm⁻¹.", "The lowest optical vibration's kinetic energy is 64% Te and 27% O, and the highest one's 96% O."]}, "run_times": {"this_property": ["r²SCAN DFPT Γ-point phonons, permittivity and Born charges with their ground state (27 atoms, 36 k-points, 36-point k-mesh for the density and further k-points of its own for the field's response): 86 s on 16 vCPUs (AMD EPYC)."]}}